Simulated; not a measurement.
{"formula": "HgCd3Te4", "space_group": "P-43m", "property": "point defect", "of": {"defect": "Te on Cd's site"}, "method": {"name": "r²SCAN+rVV10 supercell at one k-point, searched from several starting structures in PBEsol, corrected for its size, and set against HSE06's band edges", "program": "VASP 6.6.1, with our DFT code for the band edges and the permittivity, and pydefect 0.10.1 for the correction", "known_error": "This sort of defect wasn't checked systematically, but donors' levels deeper than 0.1 eV were 0.4 eV from measured ones on average, and anion vacancies' 0.6 eV; formation energies were 0.5 eV off for Schottky and Frenkel pairs, nearly all in halides, and a like calculation of neutral oxygen vacancies was 0.8 eV off."}, "notes": ["Charges from +4 to −2 were calculated, in a supercell of 48 atoms whose images lie 11.3 Å apart. There, at one mean-value k-point, away from Γ, VASP relaxed 24 defect structures with PBEsol, and then, with r²SCAN+rVV10, the best at each charge that the defect held. A relaxation stops, often at its first step in the second functional, once it is predicted to gain under 4 meV more in the first or 8 meV in the second, and that gain is counted. One that runs out of steps may have up to 50 meV left. The size correction (after Kumagai and Oba) uses a static permittivity of 13.2.", "The remaining notes are on the crystal's structure and ground state.", "The ground state's two gaps alone don't show whether spin–orbit coupling has inverted the bands.", "Without spin–orbit coupling, a narrow gap in r²SCAN+rVV10 of a compound of Sb, Te, Hg or Tl can be too wide as well as too narrow.", "With spin–orbit coupling a gap in r²SCAN+rVV10 is usually too narrow, unless the bands are inverted, so it needn't be nearer the real one than the gap without."], "caution": "Some of these results are doubtful; see the notes after them.", "structure": {"cell": {"a": 6.519}, "sites": [["Hg", "1a", 0, 0, 0], ["Cd", "3c", 0, 0.5, 0.5], ["Te", "4e", 0.2506, 0.2506, 0.2506]], "relaxed_in": "r²SCAN+rVV10", "starting_structure": "an ordered model of a disordered alloy, made by putting other elements into a structure from the Materials Project or the Crystallography Open Database and relaxing it with the learned potential PET-OMat"}, "values": {"host_band_gap_eV": 1.12, "stable_charges": [2, 1, 0, -2], "further_charges_may_be_stable": true, "transition_levels": [{"charges": "+2/+1", "above_valence_band_eV": 0.18, "below_conduction_band_eV": 0.94}, {"charges": "+1/0", "above_valence_band_eV": 0.38, "below_conduction_band_eV": 0.74}, {"charges": "0/-2", "above_valence_band_eV": 1.1, "below_conduction_band_eV": 0.02}], "formation_energy_with_fermi_level_at_valence_band_top_eV": {"+3": 1.55, "+2": 0.93, "+1": 1.11, "0": 1.49, "-1": 2.61, "-2": 3.69}, "formation_energy_with_fermi_level_in_mid_gap_eV": 1.49, "growth_for_these_energies": {"favours_the_defect": "most", "chemical_potentials_from_elements_at_0_K_eV": {"Te": 0.0, "Cd": -1.03}, "in_equilibrium_with": ["elemental Te", "solid HgTe from the Materials Project"]}, "opposite_growth": {"chemical_potentials_from_elements_at_0_K_eV": {"Te": -0.32, "Cd": -0.71}, "in_equilibrium_with": ["elemental Hg", "solid CdTe from the Materials Project"], "adds_to_formation_energy_eV": 0.65}, "unpaired_electrons": {"+2": 0, "+1": 1, "0": 0, "-2": 0}, "capture_of_a_carrier": {"charge_before": 1, "captures": "electron", "zero_phonon_line_eV": 0.74, "relaxation_energy_eV": 0.44, "mean_phonon_energy_meV": 13, "huang_rhys_factor": 34.2, "classical_barrier_to_nonradiative_capture_eV": 0.05, "emission_peak_if_radiative_eV": null, "emission_width_at_300_K_eV": null}}, "ground_state": {"method": "r²SCAN+rVV10", "program": "our DFT code", "energy_above_hull_meV_per_atom": 4, "magnetic_order": "none"}, "notes_on_the_results": {"notes": ["Aligned by the mean electrostatic potential, HSE06's valence-band top lies 0.21 eV below r²SCAN+rVV10's, and its conduction-band bottom 0.21 eV above r²SCAN+rVV10's, whose gap is 0.70 eV with the supercell's settings. These values leave out spin–orbit coupling, which narrows the ground state's gap by 0.26 eV. Unless it is said below, a deep level stays put while those edges move, so its depth changes by that edge's shift.", "The level (0/−2) takes more than one electron at once, but there the charge −1 lies 0.02 eV higher, so near that a negative U isn't shown.", "At a charge of +2, it has 4 Te at 2.94 to 2.98 Å, where Cd had 4 Te at 2.82 Å. At a charge of +1, with one unpaired electron and 80% of the atoms' spin on two Te, it has 4 Te at 2.93 to 3.37 Å, where Cd had 4 Te at 2.82 Å, and lies 0.6 Å off the site. At a charge of 0, it has 3 Te at 2.93 to 2.96 Å, where Cd had 4 Te at 2.82 Å, and lies 1.0 Å off the site. At a charge of −2, it has 2 Te at 2.90 to 3.12 Å and 2 Cd at 2.98 to 3.00 Å, where Cd had 4 Te at 2.82 Å, and lies 1.8 Å off the site, and one Te atom has moved 1.4 Å away from the defect's site.", "These energies put the crystal 4 meV per atom above its competing phases of other formulas, which is within the functional's error, so it is taken as level with them, which narrows the chemical potentials' range or fixes them.", "At a charge of +1 the defect can capture an electron from the conduction-band bottom, which frees 0.74 eV. The atoms then move, by 6.3 amu^½ Å in mass-weighted distance, and give 0.44 eV to phonons, so the emission peaks at 0.30 eV. Of that relaxation, 0.06 eV is the correction for the cell's size, mostly for the ions' polarisation beyond it. The motion and its forces are only those within the cell. By the forces that set off that motion, the phonons' mean energy is 13 meV, and so the Huang–Rhys factor is 34. That makes the band 0.18 eV wide at half its height in the cold, and 0.36 eV at 300 K. The two states' parabolas cross 0.05 eV up, which is the classical barrier to capture without light. Any error in HSE06's gap passes into these energies. Stiff modes rule the phonons' mean energy, so the Huang–Rhys factor is a lower bound. By these energies so much of what the capture frees goes to phonons that it would hardly give light, so its peak and width are only for information. In our tests in GaN, this method's emission peaks were 0.15 to 0.9 eV too low.", "That near the valence-band top, and at so high a charge, (+2/+1) may not lie in the gap at all, given the error of the correction for the cell's size. That near the conduction-band bottom, and at so high a charge, (0/−2) may not lie in the gap at all, given the error of the correction for the cell's size.", "At a charge of +3, where it isn't stable, the last carriers may be the band's own, which only so small a cell holds near the defect. The level (+2/+1) lies inside r²SCAN's own valence band, and would leave the gap if it moved with that edge to HSE06's. The level (0/−2) lies inside r²SCAN's own conduction band, and would leave the gap if it moved with that edge to HSE06's. The charge +1 is stable by only 0.10 eV, which is within this method's error, so it may not be stable at all. Places off the site weren't searched at a charge of +4, and so small an ion may lie lower at one. Only the nearest neighbours are listed, so longer bonds may be left out.", "Another form of this crystal is 1 meV per atom lower, so this one may be unstable to a distortion that this supercell can't hold."]}, "run_times": {"this_property": ["Our DFT code, r²SCAN single point, 2 runs (8 atoms): 6 s (32 k-points) and 10 s (128 k-points) on 4 vCPUs (AMD EPYC).", "Our DFT code, r²SCAN single point with band energies, 3 runs (8 atoms, 5×5×5 k-mesh): from 9 s (bands at 2 k-points) to 16 s (bands at 36 k-points) on 4 vCPUs (AMD EPYC), summing to 35 s.", "Our DFT code, HSE06 single point (8 atoms, 54 k-points): 28 s on 16 vCPUs (AMD EPYC).", "Our DFT code, r²SCAN DFPT Γ-point phonons, permittivity and Born charges with their ground state (8 atoms, 128 k-points, 128-point k-mesh for the density and further k-points of its own for the field's response): 70 s on 16 vCPUs (AMD EPYC).", "pydefect, finite-size charge corrections, 25 runs: 2 to 3 s each on 4 vCPUs, summing to 55 s.", "Its runs, timed or not, include those on the perfect crystal, and any on an element, but not those behind its hull of competing phases."]}}